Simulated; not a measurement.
{"formula": "Hg2NpO4", "space_group": "P-1", "property": "orbital make-up of the electronic states", "method": {"name": "r²SCAN+rVV10, with Löwdin's projections of the states", "program": "our DFT code", "known_error": "In our tests on 61 crystals, our DFT code and VASP agreed within 0.05 eV on a centre and 1 point on a share nine times in ten, but another choice of orbitals often changes a share by 10 to 60% of itself, and typically moves a centre by 0.1 eV, or by 0.3 for an early metal's d and 0.7 for a metal's p."}, "notes": ["Our DFT code projects the states on free atoms' orbitals, made orthogonal by Löwdin's method, and our own script averages over energy, so counts and shares are approximate.", "A shell's centre is the mean energy of the middle 80% of its filled states, over all its element's atoms, and its marks are the means around their 10% and 90% points. Its count includes its share of the bonds, so a formally empty shell has one too.", "What a shell has below the lowest energy that is counted, as in the 2s bands of N, O and F, is left out, so its count can be short.", "Energies are from the valence-band top, and states are counted down to −12 eV, or −17 for Hg 5d. A shell may have gaps between its marks, so its centre is a mean and needn't be a level. Weight in a distant band can pull a mark far out, and the centre too.", "In reality the 5f states of Np are much changed by spin–orbit coupling and by correlation, which are left out, so their figures are only a rough guide.", "The shares of the highest filled and the lowest empty state are means over any states that are degenerate with them. Those within 0.3 eV can differ, since a flatter band nearby can outweigh that state.", "The d shell of Np is wide enough to take in part of the neighbours' states, so its weight in the filled states can be too high.", "These states are calculated without spin–orbit coupling, which would split Hg 5d.", "The remaining notes are on the crystal's structure and ground state.", "A partly filled 5f shell has several states in r²SCAN, and a calculation can end in one that is up to 0.1 eV per atom above the lowest, with another gap and another ranking of the magnetic orders.", "The ground state's moments on neptunium are the spins alone, without the orbital moments that spin–orbit coupling brings. The real moments on neptunium, and their order, may be quite different, or they may vanish.", "r²SCAN puts the filled 5f levels of neptunium too high and the empty ones too low, so the real gap may be much wider than r²SCAN's, as it was by 1.5 to 2 eV in our tests of three dioxides.", "With spin–orbit coupling a gap in r²SCAN+rVV10 is usually too narrow, so it needn't be nearer the real one than the gap without.", "r²SCAN+rVV10 can choose the wrong magnetic order, or give one to a crystal that really has none."], "caution": "Some of these results are doubtful; see the notes after them.", "values": {"filled_shells": {"Hg 5d": {"electrons_per_atom": 9.9, "centre_eV": -5.91, "lower_mark_eV": -7.1, "upper_mark_eV": -4.4}, "Np 6d": {"electrons_per_atom": 1.6, "centre_eV": -4.08, "lower_mark_eV": -5.9, "upper_mark_eV": -2.2}, "Np 5f": {"electrons_per_atom": 3.6, "centre_eV": -1.91, "lower_mark_eV": -3.9, "upper_mark_eV": -0.3}, "O 2p": {"electrons_per_atom": 4.6, "centre_eV": -3.0, "lower_mark_eV": -5.4, "upper_mark_eV": -1.4}}, "shares_within_0.3_eV_of_the_valence_band_top_percent": {"Np 5f": 69, "O 2p": 11, "Hg 5d": 1, "the rest": 18}, "shares_within_0.3_eV_of_the_conduction_band_bottom_percent": {"Np 5f": 87, "O 2p": 8, "Np 6d": 1, "the rest": 5}, "shares_of_the_highest_filled_state_percent": {"O 2p": 32, "Hg 5d": 4, "Np 6d": 2, "the rest": 62}, "shares_of_the_lowest_empty_state_percent": {"Np 5f": 87, "O 2p": 9, "the rest": 4}}, "structure": {"cell": {"a": 3.419, "b": 5.402, "c": 6.819, "alpha": 97.54, "beta": 104.53, "gamma": 104.48}, "sites": [["Hg", "2i", 0.3069, 0.3414, 0.5924], ["Np", "1a", 0, 0, 0], ["O", "2i", 0.107, 0.9065, 0.2782], ["O", "2i", 0.413, 0.7605, 0.9157]], "relaxed_in": "r²SCAN+rVV10", "starting_structure": "a calculated one from the Alexandria database"}, "ground_state": {"method": "r²SCAN+rVV10", "program": "our DFT code", "energy_above_hull_meV_per_atom": 14, "magnetic_order": "antiferromagnetic"}, "notes_on_the_results": {"notes": ["The rest of the states lies in shells that aren't named, such as most elements' outer s, or in no orbital, as between the atoms. At the highest filled state it is so large that the named shells are a poor description. Most metals' empty p shells aren't projected on, so their neighbours' counts and shares take in part of that weight."]}, "run_times": {"this_property": ["Our DFT code, r²SCAN+rVV10 single point with density of states (14 atoms, 80 k-points, 891-point k-mesh for the density of states, spin-polarised): 2.4 min on 16 vCPUs (Intel Xeon)."]}}